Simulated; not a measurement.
{"formula": "Ag5O2(PO4)2", "space_group": "P-1", "property": "dielectric response", "method": {"name": "PBEsol+U (U = 5 eV on Ag) perturbation theory, at 0 K, in its magnetic order", "program": "dft", "known_error": "In our tests of PBEsol on magnetic insulators, nearly all with a U, the electronic permittivity was typically 17% above the measured one (17 crystals, whose mean errors ran from 5 to 40%), and the static one typically 15% off, mostly too high, and at worst by about 43% (19, many measured at room temperature), but no tested crystal had a moment on a 4d or 5d metal."}, "notes": ["The indices and the reflectance, at normal incidence, hold well below the gap and above the vibrations, and the polarisability is by Clausius and Mossotti's relation. A single permittivity is a mean over directions, and the single index and the reflectance follow from the mean electronic permittivity. The principal indices are listed lowest first, and the birefringence is their spread.", "Tensors have x along a and y in the plane of a and b, and a Born tensor is that of the atom at its site's listed position, with a row for each direction of the field. An element's sites are numbered in the structure's order.", "The listed frequencies are harmonic, at Γ and transverse, with each degenerate set given once, and a negative one is imaginary. Stability away from Γ wasn't calculated.", "The remaining notes are on the crystal's structure and ground state.", "r²SCAN can choose the wrong magnetic order, or give one to a crystal that really has none."], "caution": "Some of these results are doubtful; see the notes after them.", "structure": {"cell": {"a": 5.294, "b": 5.854, "c": 7.965, "alpha": 98.49, "beta": 92.67, "gamma": 109.11}, "sites": [["Ag", "1a", 0, 0, 0], ["Ag", "2i", 0.0999, 0.2851, 0.6131], ["Ag", "2i", 0.3076, 0.6727, 0.0314], ["P", "2i", 0.4573, 0.1573, 0.2974], ["O", "2i", 0.0353, 0.4168, 0.8522], ["O", "2i", 0.1936, 0.0769, 0.3848], ["O", "2i", 0.323, 0.6469, 0.5797], ["O", "2i", 0.3858, 0.2602, 0.1359], ["O", "2i", 0.4525, 0.0636, 0.7651]], "relaxed_in": "r²SCAN", "starting_structure": "a calculated one from the Open Quantum Materials Database"}, "values": {"static_permittivity": null, "electronic_permittivity": 12.3, "ionic_permittivity": null, "refractive_index": 3.51, "principal_refractive_indices": [1.9, 3.794, 4.362], "birefringence": 2.463, "reflectance_below_the_gap": 0.31, "electronic_polarisability_Å3_per_formula_unit": 43.9, "static_permittivity_tensor": null, "electronic_permittivity_tensor": [[9.36, 3.64, -4.64], [3.64, 11.9, 4.2], [-4.64, 4.2, 15.8]], "born_charges_e": [{"site": "Ag1", "mean": 1.3, "tensor": [[1.57, 0.41, 0.41], [0.32, 1.73, -0.19], [0.12, 0.07, 0.61]]}, {"site": "Ag2", "mean": 2.48, "tensor": [[1.88, 0.68, -0.42], [0.62, 3.0, 0.48], [-0.12, 0.79, 2.56]]}, {"site": "Ag3", "mean": 1.53, "tensor": [[1.6, 0.32, -0.38], [0.61, 1.58, 0.18], [-0.18, 0.1, 1.41]]}, {"site": "P", "mean": 3.06, "tensor": [[2.34, 2.93, -0.04], [-1.02, 4.78, -0.3], [-2.05, -1.88, 2.07]]}, {"site": "O1", "mean": 0.05, "tensor": [[-0.06, 0.31, -0.3], [0.25, -0.3, 0.34], [-0.35, 0.32, 0.52]]}, {"site": "O2", "mean": -2.65, "tensor": [[-2.18, -0.65, 1.64], [-0.8, -2.5, 0.03], [1.39, -1.14, -3.27]]}, {"site": "O3", "mean": -1.75, "tensor": [[-1.46, -2.11, -0.84], [-0.68, -2.76, -0.94], [0.13, 1.28, -1.02]]}, {"site": "O4", "mean": -1.66, "tensor": [[-1.72, -0.68, 0.74], [-0.21, -1.99, 1.42], [0.1, 0.57, -1.26]]}, {"site": "O5", "mean": -1.72, "tensor": [[-1.19, -1.01, -0.6], [1.06, -2.67, -1.12], [1.02, -0.07, -1.32]]}], "infrared_active_frequencies_cm-1": [-23, 48, 75, 87, 104, 126, 156, 181, 196, 219, 231, 253, 334, 404, 441, 474, 509, 514, 530, 563, 848, 901, 939, 996], "permittivity_that_each_adds": null, "other_optical_frequencies_cm-1": [53, 84, 94, 105, 118, 133, 157, 171, 200, 218, 249, 254, 345, 403, 447, 462, 514, 520, 555, 575, 858, 908, 941, 1007], "highest_polar_longitudinal_frequency_cm-1": 1023}, "ground_state": {"method": "r²SCAN", "program": "dft", "energy_above_hull_meV_per_atom": 42, "magnetic_order": "antiferromagnetic"}, "notes_on_the_results": {"notes": ["In r²SCAN the gap is under 0.3 eV, so the crystal was relaxed again in PBEsol+U, with a U of 5 eV on Ag. These results are for that crystal, and the structure that is given is the one from which it began. The new cell is 1.4% larger, and its gap on the k-mesh is 0.27 eV.", "The least direct gap is only 0.38 eV in PBEsol+U, whose gaps are usually too narrow, so the electronic permittivity and the figures that grow with it may be too large. In our tests r²SCAN's ε∞ was 7% above measurement in GaAs, but 29% in Cu₂O, whose band edge has d states.", "The static permittivity is too unsure to count as a result. A polar vibration, at 23i cm⁻¹, is too near zero to tell whether the crystal would distort, since for such a vibration a real frequency under 60 cm⁻¹ can't be told from an imaginary one. From the electrons and the real vibrations alone, the static permittivity would be principal values of 8.37, 23.0 and 27.1, with a mean of 19.5.", "The lowest optical vibration's kinetic energy is 93% Ag, and the highest one's 61% O and 39% P.", "By site, the lowest vibration's kinetic energy is 79% Ag1.", "With so narrow a gap the electronic permittivity can be far off.", "The structure's symmetry forbids piezoelectricity.", "A separate calculation in HSE06, on the structure that is given, gave a mean electronic permittivity of 6.44. HSE06 was usually the nearer to measurement in our tests on magnets, so this record's electronic permittivity and indices may be too high by more than its known error says. But with so narrow a gap HSE06's can be far off too.", "The remaining notes are on the crystal's structure and ground state.", "In r²SCAN, a gap as narrow as this crystal's is often half the real one, or less."]}, "run_times": {"this_property": ["PBEsol+U single point, 4 runs (34 atoms, spin-polarised): from 14 s (24 k-points) to 43 s (96 k-points) on 16 vCPUs (Intel Xeon), summing to 1.9 min.", "PBEsol+U search for the lowest filling of the orbitals (34 atoms, 6 k-points, spin-polarised, light settings): 36 s on 4 vCPUs (Intel Xeon).", "PBEsol+U relaxation (34 atoms, 40 k-points, spin-polarised, 8 steps): 1.8 min on 16 vCPUs (Intel Xeon).", "PBEsol+U single point with band energies, 2 runs (34 atoms, 96 k-points, spin-polarised): 65 s (bands at 59 k-points) and 1.8 min (bands at 185 k-points) on 16 vCPUs.", "PBEsol+U DFPT Γ-point phonons, permittivity and Born charges with their ground state (34 atoms, 96 k-points, 432-point k-mesh for the field's response in a reduced basis, spin-polarised): 2.6 h on 32 vCPUs (AMD EPYC).", "Together these used 85 vCPU-hours."]}}